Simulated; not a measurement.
{"formula": "CuSn(NH3)2(OH)6", "space_group": "P-1", "property": "lattice thermal conductivity", "of": {"temperature_K": 600}, "method": {"name": "the phonons' Boltzmann equation with three-phonon, four-phonon and isotope scattering but none by spins, and wave-like tunnelling between branches, on forces from r²SCAN+rVV10", "program": "The DFT code, phono3py 4.13 and FourPhonon 1.3, with our own scripts for the force constants", "known_error": "In our tests near 300 K, some in PBEsol, crystals that were too anharmonic for this method or had imaginary modes came out at 0.3 to 4 times the measured value."}, "notes": ["The forces are those of the antiferromagnetic state that was calculated, at 0 K. Heat that the spins carry is left out, and so is their scattering of phonons. That scattering would lower the lattice's part, above all where the spins are disordered. In our test at 300 K, MnF₂, MnO and MnTe, and NiO and Fe₂O₃ with a U, came out at 0.7 to 1.4 times their measured conductivities, but Cr₂O₃ at 3.4 times.", "An element's sites are numbered in the order in which the structure lists them.", "Wavevectors q are in the reciprocal axes of the conventional cell.", "The values leave out spin–orbit coupling.", "The remaining notes are on the crystal's structure and ground state.", "r²SCAN binds monovalent Cu in oxides too weakly against divalent Cu and the metal, by about 0.1 eV for each Cu atom in our test against measurement. So it makes Cu₂O unstable against CuO and Cu, though the real one is stable.", "Without a U, the gap in r²SCAN+rVV10 of a compound with moments on an open d shell can be several times too narrow.", "r²SCAN+rVV10 can choose the wrong magnetic order, or give one to a crystal that really has none."], "caution": "Some of these results are doubtful; see the notes after them.", "values": {"conductivity_W_per_m_K": null}, "structure": {"cell": {"a": 4.8, "b": 5.536, "c": 6.584, "alpha": 107.72, "beta": 91.88, "gamma": 93.11}, "sites": [["N", "2i", 0.2541, 0.3101, 0.0541], ["H", "2i", 0.1811, 0.4747, 0.1482], ["H", "2i", 0.2313, 0.6516, 0.6261], ["H", "2i", 0.2873, 0.337, 0.9088], ["H", "2i", 0.3968, 0.9789, 0.2492], ["H", "2i", 0.4255, 0.2945, 0.548], ["H", "2i", 0.4429, 0.2932, 0.1218], ["Cu", "1a", 0, 0, 0], ["Sn", "1b", 0, 0, 0.5], ["O", "2i", 0.2108, 0.8888, 0.2161], ["O", "2i", 0.2466, 0.331, 0.6135], ["O", "2i", 0.283, 0.8329, 0.6477]], "relaxed_in": "r²SCAN+rVV10", "starting_structure": "a measured one from the Crystallography Open Database"}, "ground_state": {"method": "r²SCAN+rVV10", "program": "dft", "energy_above_hull_meV_per_atom": 17, "magnetic_order": "antiferromagnetic"}, "notes_on_the_results": {"notes": ["The conductivity isn't settled, since the calculation gives its phonons a mean width of 46.0% of their frequencies, counting none as over 100%, which is too wide for the method, whose limit is 8%. That width may be the method's error, since the crystal has stiff bonds, with phonons up to 3575 cm⁻¹, and where such bonds swing, as in a molecular ion, this method can overstate four-phonon scattering. Without four-phonon scattering, whose calculated rates are unsure once they are so high, the mean width would be 5.9%. The fitted force constants give no imaginary phonon.", "Much of the heat would pass by tunnelling between modes, which this method overestimates in a crystal of weakly bound layers, chains or molecules. The solution itself came to 2.68 W/(m K), as a mean over directions. That and the figures below may be far off, and count as no values. In our tests, crystals that were too anharmonic mostly came out at 0.4 to 0.9 times their measured conductivities, but CuI at 4 times. The force constants were fitted to the forces in 70 randomly displaced supercells, with Born charges found by perturbation theory with PBEsol+U, on the crystal as relaxed in that, with a U of 7 eV on Cu.", "By direction, the solution came to 3.07 W/(m K) along a, 2.27 along b and 2.69 along c, and its principal values are 2.08, 2.70 and 3.26. The lowest lies 25° from b. The lowest isn't settled, since much of it is tunnelling between modes, which this method overestimates across weakly bound layers or chains. The middle principal value, 2.70, may be too high, since 81% of it is tunnelling between modes, which this method overestimates across weakly bound chains or molecules.", "The heat capacity is 3.65 MJ/(m³ K). In displacements as large as classical thermal motion's, the cubic forces are 26% of the harmonic ones. The strongest bonds set that figure, which says little of a loosely held atom. Over all the modes, most of which carry little heat, the phonons' widths are on average 46.0% of their frequencies, and would be 5.9% without four-phonon scattering. Four-phonon collisions make 52% of the scattering of those that carry the heat.", "Half of the heat is carried by phonons below 51 cm⁻¹, and nine tenths below 136, in a spectrum that reaches 3575 and whose widest gap runs from 1680 to 3262. Half is carried by free paths of over 4.7 nm, in modes that hold 0.43% of the heat capacity. Half is carried by phonons that are faster than 2.5 km/s, and half by those that live longer than 1.5 ps. These medians follow whichever modes still carry the heat, so more scattering can raise them.", "By frequency, in steps of 50 cm⁻¹ from zero, the shares of the heat are 48, 36, 6, 3, 1 and 1%, with 4% above 300. By branch, counted from the lowest at each wavevector, the first 6 carry 24, 31, 28, 3, 4 and 1%, and the other 60 together 10%.", "These are the 8 modes with the largest shares of the heat on this mesh of 315 wavevectors, each with its number of equivalent wavevectors, its frequency, speed and lifetime, and their joint share: branch 3 at q = (1/9, 0, 0), ×2, 41 cm⁻¹, 5.1 km/s, 4.0 ps, 5.6%; branch 3 at q = (0, 0, 1/5), ×2, 52 cm⁻¹, 4.7 km/s, 3.3 ps, 5.5%; branch 1 at q = (0, 0, 1/5), ×2, 19 cm⁻¹, 2.7 km/s, 6.8 ps, 3.7%; branch 2 at q = (1/9, 0, 0), ×2, 20 cm⁻¹, 2.8 km/s, 7.9 ps, 3.2%; branch 1 at q = (1/9, 0, 0), ×2, 17 cm⁻¹, 2.3 km/s, 9.2 ps, 2.5%; branch 3 at q = (1/9, 0, 1/5), ×2, 68 cm⁻¹, 4.1 km/s, 2.3 ps, 2.2%; branch 2 at q = (1/9, −1/7, 0), ×2, 34 cm⁻¹, 3.3 km/s, 3.7 ps, 2.2%; branch 2 at q = (0, 1/7, 0), ×2, 19 cm⁻¹, 2.3 km/s, 6.2 ps, 2.1%. The modes nearest Γ also stand for the longer waves that the mesh misses, so their shares, and those of the lowest frequencies, depend on the mesh. The four-phonon rates are sampled at random, so the lifetime and share of a mode that is scattered mostly that way can be far off.", "It would be 27% higher without four-phonon scattering, the same with one isotope of each element, and the same by relaxation times. Tunnelling between modes gives 84% of it, or 2.2 W/(m K), which is left out of the shares of the heat above. Our own correction for the longest sound waves, which phono3py's mesh samples poorly, gives 3% of the conductivity. In grains of 100 nm, whose walls scatter every phonon, it is 2.65 W/(m K), or 99% as much. That includes 2.2 W/(m K) of tunnelling, which was calculated again with the walls' scattering added to the modes' widths. Of the heat in those grains, tunnelling aside, half is carried below 51 cm⁻¹ and nine tenths below 156, and the lowest three branches carry 81%. Tunnelling isn't calculated again for the mean values without four-phonon scattering and with one isotope of each element, but is held at 2.2 W/(m K).", "By the fitted force constants, the lowest optical mode at Γ is 85 cm⁻¹, with 57% of its kinetic energy on Cu, 17% on Sn and 17% on O (11% on O3); and the lowest mode of the waves that double the cell, at q = (0, 1/2, 0), is 29 cm⁻¹, moving the atoms mostly along c, with 41% of its kinetic energy on Sn, 35% on O (15% on O3 and 11% on O1) and 14% on Cu. Under 40 cm⁻¹ the fit can be off by tens of cm⁻¹, and can hide a weak instability. A mode can be low because its atoms are heavy, so these shares needn't show which atom is held most loosely.", "At 600 K its phonons are strongly damped. Heat then also shifts their frequencies, which is left out, and can change the value by a third or more. The widths and the four-phonon share may be too high, and the conductivity too low, since the crystal has stiff bonds, with phonons up to 3575 cm⁻¹, and where such bonds swing, as in a molecular ion, this method can overstate four-phonon scattering. Hydrogen's zero-point motion is large, and its effect on the force constants is left out. In our test, r²SCAN gave LiH 1.5 times its measured conductivity, and NaH 3 times a pressed pellet's.", "A separate calculation of its harmonic spectrum, by frozen waves, found no imaginary mode at its own wavevectors."]}, "run_times": {"this_property": ["Drawing of randomly displaced supercells: 5 s on 4 vCPUs (AMD EPYC).", "r²SCAN+rVV10 single point, 74 runs (spin-polarised): from 12 s (132 atoms, 2 k-points) to 69 s (176 atoms, 4 k-points) on 16 vCPUs, summing to 34 min.", "PBEsol+U single point, 2 runs (44 atoms, 30 k-points, spin-polarised): 8 s each on 16 vCPUs (AMD EPYC).", "PBEsol+U search for the lowest filling of the orbitals (44 atoms, 8 k-points, spin-polarised, light settings): 14 s on 4 vCPUs (AMD EPYC).", "PBEsol+U relaxation, 2 runs (44 atoms, spin-polarised): 22 s (120 k-points, 2 steps) and 26 s (30 k-points, 11 steps) on 16 vCPUs (AMD EPYC).", "PBEsol+U single point with band energies, 2 runs (44 atoms, 120 k-points, spin-polarised): 26 s (bands at 45 k-points) and 36 s (bands at 111 k-points) on 16 vCPUs (AMD EPYC).", "PBEsol+U DFPT permittivity and Born charges with their ground state (44 atoms, 60 k-points, further k-points of its own for the field's response, spin-polarised): 90 s on 16 vCPUs (AMD EPYC).", "phono3py and FourPhonon, phonon Boltzmann transport with three-phonon scattering and randomly sampled four-phonon processes, after a fit of force constants to given forces (22 atoms, 315 three-phonon q-points): 16 min on 16 vCPUs (Intel Xeon).", "Together these used 14 vCPU-hours."]}}